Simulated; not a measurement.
{"formula": "AgZnPO4", "space_group": "P2_1/c", "property": "Seebeck coefficient against doping and temperature", "of": {"carriers": "holes"}, "method": {"name": "Boltzmann equation at a constant relaxation time, on HSE06's bands with spin–orbit coupling, as our own script fitted them to its levels and r²SCAN's", "program": "The DFT code and BoltzTraP2 26.3.1", "known_error": "In our only tests with gaps over 1 eV in r²SCAN, on three oxides and TiCoSb, whose gaps reach 2.2 eV, it fell short of all 14 measured coefficients, typically by a third. Our checks add no k-points between the lines that a note describes, so a value can occasionally be off by several times what they show, above all where many bands cross near an edge, as in a supercell."}, "notes": ["Each mass is that of one parabolic band with as many holes and the same conductivity or Seebeck coefficient.", "The values without an axis are for grains of all orientations side by side. In so low a symmetry the axes are the conductivity's principal ones, which are found anew at each doping and temperature.", "While one sign of carrier conducts, the coefficient depends on how the relaxation time changes with energy, and not on its length. The second set of values has scattering in proportion to the density of states, which in doped crystals missed measurements by more, nearly always falling short, and sometimes had the wrong sign.", "Doping only moves the Fermi level in the static crystal's bands, which is crude at 10²¹ per cm³. Phonon drag and polarons are left out, and whether the crystal can be so doped or so heated isn't calculated.", "The remaining notes are on the crystal's structure and ground state.", "r²SCAN puts Cu's and Ag's filled d levels too high, so such a compound's gap is typically 0.8 to 1.5 eV too narrow, and can close."], "caution": "Some of these results are doubtful; see the notes after them.", "values": {"net_doping_per_cm3": [1e+18, 1e+19, 1e+20, 1e+21], "seebeck_coefficient_microvolt_per_K": {"300 K": [744, 546, 349, 159], "600 K": [800, 602, 403, 204], "900 K": [824, 626, 427, 228]}, "seebeck_coefficient_with_scattering_by_density_of_states_microvolt_per_K": {"300 K": [702, 504, 308, 132], "600 K": [795, 597, 399, 208], "900 K": [831, 632, 434, 237]}, "seebeck_coefficient_by_axis_microvolt_per_K": {"best conducting": {"300 K": [739, 540, 343, 174], "600 K": [808, 610, 412, 212], "900 K": [822, 624, 425, 223]}, "second": {"300 K": [755, 557, 360, 148], "600 K": [786, 587, 388, 188], "900 K": [808, 610, 411, 211]}, "third": {"300 K": [728, 530, 333, 147], "600 K": [817, 618, 421, 229], "900 K": [872, 674, 476, 282]}}, "conductivity_over_relaxation_time_1e18_per_ohm_m_s": {"300 K": [0.0058, 0.058, 0.57, 5.1], "600 K": [0.0042, 0.042, 0.41, 3.8], "900 K": [0.0033, 0.033, 0.33, 3.1]}, "conductivity_over_relaxation_time_by_axis_1e18_per_ohm_m_s": {"best conducting": {"300 K": [0.0077, 0.077, 0.76, 6.7], "600 K": [0.0058, 0.058, 0.58, 5.5], "900 K": [0.0048, 0.048, 0.47, 4.5]}, "second": {"300 K": [0.0074, 0.074, 0.73, 6.7], "600 K": [0.005, 0.05, 0.5, 4.5], "900 K": [0.0038, 0.038, 0.37, 3.5]}, "third": {"300 K": [0.0023, 0.023, 0.22, 1.8], "600 K": [0.0016, 0.016, 0.16, 1.5], "900 K": [0.0015, 0.015, 0.15, 1.4]}}, "fermi_level_below_the_valence_band_top_eV": {"300 K": [-0.17, -0.11, -0.05, 0.02], "600 K": [-0.39, -0.27, -0.15, -0.02], "900 K": [-0.62, -0.44, -0.26, -0.07]}, "conductivity_mass_in_electron_masses": {"300 K": [4.9, 4.9, 4.9, 5.6], "600 K": [6.8, 6.8, 6.8, 7.3], "900 K": [8.4, 8.4, 8.5, 9.0]}, "seebeck_mass_in_electron_masses": {"300 K": [7.0, 7.0, 7.0, 6.7], "600 K": [5.4, 5.4, 5.3, 5.0], "900 K": [4.3, 4.3, 4.3, 4.0]}, "highest_power_factor_over_relaxation_time_1e10_W_per_m_K2_s": {"300 K": 13, "600 K": 16, "900 K": 16}, "doping_at_that_power_factor_per_cm3": {"300 K": 8e+20, "600 K": 1e+21, "900 K": 1e+21}, "seebeck_coefficient_at_that_power_factor_microvolt_per_K": {"300 K": 174, "600 K": 204, "900 K": 228}, "gap_of_these_bands_eV": 3.57}, "structure": {"cell": {"a": 5.119, "b": 10.447, "c": 8.871, "beta": 124.08}, "sites": [["Ag", "4e", 0.1705, 0.1058, 0.4843], ["Zn", "4e", 0.3429, 0.6579, 0.5262], ["P", "4e", 0.3853, 0.1059, 0.2066], ["O", "4e", 0.0709, 0.1221, 0.1905], ["O", "4e", 0.3509, 0.671, 0.1155], ["O", "4e", 0.351, 0.1645, 0.0377], ["O", "4e", 0.4771, 0.5371, 0.7237]], "relaxed_in": "r²SCAN", "starting_structure": "a measured one from the Crystallography Open Database"}, "ground_state": {"method": "r²SCAN", "program": "dft", "energy_above_hull_meV_per_atom": 0, "magnetic_order": "none"}, "notes_on_the_results": {"notes": ["The bands are r²SCAN's, corrected by a fit to HSE06's own levels at 37 k-points. Near the edges the fit misses a point that is left out of it by about 3 meV, on average.", "The bands have a gap of 3.57 eV.", "Within 0.3 eV of their top, the valence bands have maxima at a point near k = (0.19, 0, −0.63) (2 valleys), at a point near k = (0.39, 0, 0.05) (2 valleys, 0.03 eV lower) and at the zone-boundary point k = (0.5, 0, 0) (one valley, 0.15 eV lower). Here k is in the reciprocal axes of the conventional cell. Valleys with a barrier of under 15 meV between them count as one. Where two bands cross, the interpolation can make the crossing look like a valley.", "The sums count the calculated bands' states within 1.2 eV of the band edges, with BoltzTraP2's limit on the Fermi function's argument (fd._FD_XMAX) set to 60. For the second set, our script finds the mean squared velocity at each energy in bins of 0.005 meV, on up to eight randomly shifted k-meshes.", "BoltzTraP2 interpolated the bands from 606 k-points that symmetry leaves distinct, and misses further points near the edges by about 1 meV. The crystal's lattice planes lie up to 10.4 Å apart, so each k-point near a band edge was put on a line of 12 across the zone, at right angles to those planes. As a check, the sums were repeated with lines of half as many, and with a Fourier series that is smoother from one line to the next, each time with other random shifts. That changes the given tables of Seebeck coefficients and conductivities by 2% or less, with a coefficient's size taken as at least 86 μV/K and at most 500.", "The highest power factor is sought among the dopings of 10¹⁷ to 10²¹ per cm³ that give the coefficient the carriers' own sign, and leave the Fermi level within 0.5 eV of the gap. At 600 and 900 K it is still rising at one of those limits.", "The remaining notes are on the crystal's structure and ground state.", "An estimate puts this formula's other structure higher. It rests on a stored DFT result in the DFT code's r²SCAN+rVV10, shifted by a fit to the scale of the DFT code's r²SCAN. Only the shift depends on a structure that a learned potential relaxed."]}, "run_times": {"this_property": ["r²SCAN+SOC single point with band energies, 7 runs (28 atoms, 36 k-points): from 30 s (bands at 7 k-points) to 61 s (bands at 48 k-points) on 16 vCPUs (AMD EPYC), summing to 5.5 min.", "Gaussian-process model of a hybrid's correction to the bands, 3 runs: 1 to 2 s each on 4 vCPUs (AMD EPYC), summing to 5 s.", "HSE06+SOC single point with band energies, 5 runs (28 atoms, 12 k-points, bands at 6 k-points, light settings): 97 s to 2.1 min each on 32 vCPUs (AMD EPYC), summing to 8.9 min.", "r²SCAN+SOC single point with band energies, 6 runs (28 atoms, 36 k-points, bands at 69 k-points): 85 s to 2.2 min each on 16 vCPUs (Intel Xeon), summing to 10 min.", "BoltzTraP2, band interpolation and Boltzmann transport, 3 runs (28 atoms, 14 bands): from 17 s to 22 s (both of those: 606 irreducible k-points) on 4 vCPUs (Intel Xeon), summing to 57 s.", "BoltzTraP2, band interpolation and search for valleys (28 atoms, 14 bands, 198 irreducible k-points): 3 s on 4 vCPUs (Intel Xeon).", "Together these used 9.1 vCPU-hours."]}}